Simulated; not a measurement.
{"formula": "Sc3Zn3Al2", "space_group": "Cmcm", "property": "orbital make-up of the electronic states", "method": {"name": "r²SCAN, with Löwdin's projections of the states", "program": "our DFT code", "known_error": "In our tests on 61 crystals, our DFT code and VASP agreed within 0.05 eV on a centre and 1 point on a share nine times in ten, but another choice of orbitals often changes a share by 10 to 60% of itself, and typically moves a centre by 0.1 eV, or by 0.3 for an early metal's d and 0.7 for a metal's p."}, "notes": ["Our DFT code projects the states on free atoms' orbitals, made orthogonal by Löwdin's method, and our own script averages over energy, so counts and shares are approximate.", "A shell's centre is the mean energy of the middle 80% of its filled states, over all its element's atoms, and its marks are the means around their 10% and 90% points. Its count includes its share of the bonds, so a formally empty shell has one too.", "In our tests against measurement (in arXiv:1505.05245 and arXiv:2007.11150), r²SCAN put the d states of Zn and Cd 1.6 to 3.2 eV too high.", "Energies are from the Fermi level, and states are counted down to −17 eV. A shell may have gaps between its marks, so its centre is a mean and needn't be a level. Weight in a distant band can pull a mark far out, and the centre too.", "Densities of states are of both spins, and are converged to about 5%, except beside narrow peaks and in dips. Those at the Fermi level are averaged over about 0.1 eV, so beside a steep edge they take in its tail.", "The rest of the states lies in shells that aren't named, such as most elements' outer s, or in no orbital, as between the atoms. Most metals' empty p shells aren't projected on, so their neighbours' counts and shares take in part of that weight.", "The d shell of Sc is wide enough to take in part of the neighbours' states, so its weight in the filled states and at the Fermi level can be too high."], "caution": "The crystal's structure or ground state is in some doubt; see the notes after the results.", "values": {"filled_shells": {"Sc 3d": {"electrons_per_atom": 2.0, "centre_eV": -1.4, "lower_mark_eV": -4.9, "upper_mark_eV": -0.2}, "Zn 3d": {"electrons_per_atom": 9.9, "centre_eV": -7.44, "lower_mark_eV": -7.9, "upper_mark_eV": -7.1}, "Al 3p": {"electrons_per_atom": 3.1, "centre_eV": -2.67, "lower_mark_eV": -6.6, "upper_mark_eV": -0.6}}, "states_at_the_fermi_level_per_eV_per_atom": 0.64, "mean_states_per_eV_per_atom_in_ranges_from_the_fermi_level": {"−1.5 to 0 eV": 0.63, "−0.3 to 0 eV": 0.63, "0 to 0.3 eV": 0.61, "0 to 1.5 eV": 0.62}, "shares_at_the_fermi_level_percent": {"Sc 3d": 71, "Al 3p": 12, "Zn 3d": 1, "the rest": 16}, "states_at_the_fermi_level_per_eV_per_atom_of_its_element": {"Sc 3d": 1.2, "Zn 3d": 0.019, "Al 3p": 0.3}}, "structure": {"cell": {"a": 4.149, "b": 10.388, "c": 13.617}, "sites": [["Sc", "4c", 0, 0.1443, 0.25], ["Sc", "8f", 0, 0.4256, 0.1155], ["Zn", "4c", 0, 0.8542, 0.25], ["Zn", "8f", 0, 0.1034, 0.0418], ["Al", "8f", 0, 0.2845, 0.5928]], "relaxed_in": "r²SCAN", "starting_structure": "a calculated one from the Alexandria database"}, "ground_state": {"method": "r²SCAN", "program": "our DFT code", "energy_above_hull_meV_per_atom": 55, "magnetic_order": "ferromagnetic", "kind_of_order_is_decided_in_this_method": false}, "notes_on_the_results": {"notes": ["Within 1.5 eV of the Fermi level the density of states, per eV and atom and averaged over about 0.1 eV, is highest (0.77) at +0.40 eV. Within 1.5 eV of the Fermi level it is lowest (0.41) at +1.45 eV.", "The remaining notes are on the crystal's structure and ground state.", "The magnetic order is undecided, since a rougher run with opposed spins, which are slight within the atomic spheres, ended near or below parallel spins and wasn't followed up. DFT often gives a metal weak moments that the real one lacks, so this one's may not be real."]}, "run_times": {"this_property": ["Our DFT code, r²SCAN single point with density of states (16 atoms, 243 k-points, 1,445-point k-mesh for the density of states, spin-polarised): 99 s on 16 vCPUs (AMD EPYC)."]}}